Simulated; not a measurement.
{"formula": "C20H17O2P", "space_group": "Cc", "property": "refractive index and optical absorption", "method": {"name": "r²SCAN+rVV10 by independent particles, moved to HSE06's gap, without excitons, local fields, phonons or spin–orbit coupling", "program": "dft", "known_error": "In our tests on three crystals of molecules or rare-gas atoms the refractive index was 6 to 9% too high, partly because their relaxed cells are denser than the measured ones."}, "notes": ["Local fields, which are strong in a molecule or a molecular ion, would lower the index most along its bonds, and can halve the birefringence, though they hardly changed a carbonate's.", "The onsets rest on HSE06's gap, which is too narrow in such crystals, and leave out excitons, which lower a real edge and so take back much of that error, or reverse it. In our two tests, that gap lay 0.3 and 0.4 eV above the measured edge of absorption.", "Coordinates of k are in the reciprocal axes of the conventional cell.", "The remaining notes are on the crystal's structure and ground state.", "In a crystal of molecules, the gap in r²SCAN+rVV10 was typically 35 to 45% narrower than by G₀W₀ in our tests."], "caution": "Some of these results are doubtful; see the notes after them.", "structure": {"cell": {"a": 11.899, "b": 17.429, "c": 8.419, "beta": 116.19}, "sites": [["C", "4a", 0, 0.0054, 0], ["C", "4a", 0.0049, 0.435, 0.3611], ["C", "4a", 0.0498, 0.0778, 0.0023], ["C", "4a", 0.0608, 0.0595, 0.4817], ["C", "4a", 0.0667, 0.3701, 0.3442], ["C", "4a", 0.0682, 0.49, 0.4894], ["C", "4a", 0.161, 0.0853, 0.9862], ["C", "4a", 0.1724, 0.0524, 0.4658], ["C", "4a", 0.1826, 0.1985, 0.441], ["C", "4a", 0.1949, 0.4805, 0.6015], ["C", "4a", 0.1946, 0.3608, 0.4558], ["C", "4a", 0.2101, 0.3177, 0.0914], ["C", "4a", 0.2222, 0.0206, 0.9686], ["C", "4a", 0.2283, 0.3196, 0.9392], ["C", "4a", 0.2397, 0.1204, 0.4455], ["C", "4a", 0.258, 0.4163, 0.5844], ["C", "4a", 0.2961, 0.2801, 0.2425], ["C", "4a", 0.3312, 0.2829, 0.9364], ["C", "4a", 0.4004, 0.2442, 0.24], ["C", "4a", 0.4168, 0.245, 0.0869], ["H", "4a", 0.0035, 0.1285, 0.0196], ["H", "4a", 0.0145, 0.3271, 0.2457], ["H", "4a", 0.0174, 0.4605, 1.0015], ["H", "4a", 0.0208, 0.1154, 0.481], ["H", "4a", 0.092, 0.2035, 0.3233], ["H", "4a", 0.1299, 0.3466, 0.0927], ["H", "4a", 0.1625, 0.2051, 0.5555], ["H", "4a", 0.163, 0.3509, 0.8238], ["H", "4a", 0.2002, 0.1418, 0.9894], ["H", "4a", 0.2448, 0.4772, 0.2027], ["H", "4a", 0.3091, 0.0253, 0.9572], ["H", "4a", 0.3565, 0.4081, 0.6721], ["H", "4a", 0.3468, 0.284, 0.8188], ["H", "4a", 0.4063, 0.0572, 0.7733], ["H", "4a", 0.4143, 0.499, 0.0144], ["H", "4a", 0.4671, 0.2157, 0.3582], ["H", "4a", 0.4966, 0.216, 0.0841], ["P", "4a", 0.2833, 0.278, 0.4484], ["O", "4a", 0.3378, 0.1141, 0.4333], ["O", "4a", 0.4093, 0.2756, 0.6044]], "relaxed_in": "r²SCAN+rVV10", "starting_structure": "a measured one from the Crystallography Open Database"}, "values": {"refractive_index_at_long_wavelengths": 1.77, "electronic_permittivity": 3.12, "refractive_index_at_589_nm": 1.81, "refractive_index_at_589_nm_by_polarisation": {"perpendicular to the ab plane": 1.72, "along b": 1.82, "along a": 1.89}, "birefringence_at_long_wavelengths": 0.145, "birefringence_at_589_nm": 0.163, "abbe_number": 24, "onset_of_direct_absorption_at_1_per_μm_eV": 4.53, "onset_above_band_gap_eV": 0.24, "onset_of_direct_absorption_at_10_per_μm_eV": 4.6, "direct_absorption_at_589_nm_per_μm": 0, "efficiency_of_an_ideal_solar_cell_0.5_μm_thick_by_direct_absorption_percent": 0.0}, "ground_state": {"method": "r²SCAN+rVV10", "program": "dft", "energy_above_hull_meV_per_atom": 180, "magnetic_order": "none"}, "notes_on_the_results": {"notes": ["Every transition is moved up by 0.99 eV, which makes the least direct gap 4.29 eV, as in HSE06. That is also its band gap.", "The transition across r²SCAN+rVV10's least direct gap, at the zone-boundary point k = (0, 1, 0), is weak: its Kane energy 2|p|²/m is 0.04 eV, as a mean over polarisations. The first transition at that point whose mean Kane energy is 1 eV or more lies 0.75 eV higher.", "Some polarisation reaches 1 per μm at 4.32 eV, but from 4.33 to 4.51 eV none does, and only at 4.68 eV do they all. The first polarisation lies perpendicular to the bc plane and the last at 42° from c, 50° apart. In between, the strongest absorption falls back to 0.28 per μm, at 4.48 eV.", "Up to 11 eV, the mean ε₂, smoothed by 0.1 eV, has peaks of 2.2 at 5.0 eV, 6.5 at 6.4 eV and 1.1 at 7.6 eV.", "A weaker band lies below the main absorption, and the onset at 1 per μm may be either's.", "The remaining notes are on the crystal's structure and ground state.", "Its volume ends 6% smaller than in the measured structure from which it began. The calculation leaves out thermal and zero-point expansion."]}, "run_times": {"this_property": ["HSE06 single point with band energies (80 atoms, 12 k-points, bands at 4 k-points): 77 s on 32 vCPUs (Intel Xeon).", "r²SCAN+rVV10 single point with independent-particle optics (80 atoms, 24 k-points, 12-point k-mesh for the optics, 305 bands, k·p interpolation between the k-points): 40 s on 16 vCPUs (AMD EPYC).", "r²SCAN+rVV10 single point with independent-particle optics (80 atoms, 24 k-points, 1 k-point for the optics, 111 empty bands): 85 s on 16 vCPUs (Intel Xeon).", "Together these used 74 vCPU-minutes."]}}